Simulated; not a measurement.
{"formula": "Ca3AlN3", "space_group": "P2_1/c", "property": "shifts of the vibrations at Γ with pressure", "method": {"name": "harmonic modes at Γ, from force constants by perturbation theory in r²SCAN, in cells with 2% less and more volume, with the shape and atoms relaxed", "program": "The DFT code, with our own scripts for the modes and their slopes", "known_error": "In our tests on 14 insulators without moments, half of 62 measured slopes, all under 10 cm⁻¹ per GPa, were met within 0.4, and nine in ten within 1.1."}, "notes": ["A Grüneisen parameter is −d ln ν/d ln V, and a slope is that times the frequency over the bulk modulus, both at zero pressure and 0 K.", "In our tests, two codes' Grüneisen parameters differed by up to 0.15 for lines above 170 cm⁻¹, and mostly by up to 0.4 for those from 90 to 150, and none under 90 was compared. For a line near 90 cm⁻¹ that pressure softens fast, they were −5.9 and −4.4.", "Polar modes are taken at their transverse frequencies.", "The cell's angles change too, so the axes' changes needn't add up to the volume's.", "The remaining notes are on the crystal's structure and ground state.", "The gap in r²SCAN is typically 20 to 30% too narrow, by our tests."], "values": {"highest_mode_slope_cm-1_per_GPa": 6.9, "highest_mode_gruneisen_parameter": 1.0, "least_gruneisen_parameter_of_modes_from_50_cm-1": 0.1, "modes": [{"frequency_cm-1": 85, "symmetry": "Ag", "allowed_in": "Raman", "gruneisen_parameter": 2.5, "slope_cm-1_per_GPa": 2.1, "kinetic_energy_and_motion": "Ca 73%, N 25%"}, {"frequency_cm-1": 93, "symmetry": "Au", "allowed_in": "infrared", "gruneisen_parameter": 2.9, "slope_cm-1_per_GPa": 2.6, "kinetic_energy_and_motion": "Ca 92%"}, {"frequency_cm-1": 103, "symmetry": "Bu", "allowed_in": "infrared", "gruneisen_parameter": 1.4, "slope_cm-1_per_GPa": 1.4, "kinetic_energy_and_motion": "Ca 83%"}, {"frequency_cm-1": 105, "symmetry": "Bg", "allowed_in": "Raman", "gruneisen_parameter": 3.0, "slope_cm-1_per_GPa": 3.0, "kinetic_energy_and_motion": "Ca 79%, N 20%"}, {"frequency_cm-1": 123, "symmetry": "Bg", "allowed_in": "Raman", "gruneisen_parameter": 1.1, "slope_cm-1_per_GPa": 1.4, "kinetic_energy_and_motion": "Ca 87%"}, {"frequency_cm-1": 126, "symmetry": "Bg", "allowed_in": "Raman", "gruneisen_parameter": 2.6, "slope_cm-1_per_GPa": 3.2, "kinetic_energy_and_motion": "Ca 94%"}, {"frequency_cm-1": 127, "symmetry": "Au", "allowed_in": "infrared", "gruneisen_parameter": 0.1, "slope_cm-1_per_GPa": 0.1, "kinetic_energy_and_motion": "Ca 70%, N 20%"}, {"frequency_cm-1": 131, "symmetry": "Ag", "allowed_in": "Raman", "gruneisen_parameter": 2.1, "slope_cm-1_per_GPa": 2.6, "kinetic_energy_and_motion": "Ca 94%"}, {"frequency_cm-1": 148, "symmetry": "Ag", "allowed_in": "Raman", "gruneisen_parameter": 0.7, "slope_cm-1_per_GPa": 1.0, "kinetic_energy_and_motion": "Ca 85%"}, {"frequency_cm-1": 148, "symmetry": "Bu", "allowed_in": "infrared", "gruneisen_parameter": 1.5, "slope_cm-1_per_GPa": 2.2, "kinetic_energy_and_motion": "Ca 85%"}, {"frequency_cm-1": 158, "symmetry": "Au", "allowed_in": "infrared", "gruneisen_parameter": 1.9, "slope_cm-1_per_GPa": 3.0, "kinetic_energy_and_motion": "Ca 85%"}, {"frequency_cm-1": 161, "symmetry": "Ag", "allowed_in": "Raman", "gruneisen_parameter": 1.6, "slope_cm-1_per_GPa": 2.5, "kinetic_energy_and_motion": "Ca 88%"}, {"frequency_cm-1": 161, "symmetry": "Bg", "allowed_in": "Raman", "gruneisen_parameter": 1.4, "slope_cm-1_per_GPa": 2.3, "kinetic_energy_and_motion": "Ca 92%"}, {"frequency_cm-1": 173, "symmetry": "Au", "allowed_in": "infrared", "gruneisen_parameter": 1.09, "slope_cm-1_per_GPa": 1.9, "kinetic_energy_and_motion": "Ca 80%"}, {"frequency_cm-1": 191, "symmetry": "Bu", "allowed_in": "infrared", "gruneisen_parameter": 1.34, "slope_cm-1_per_GPa": 2.5, "kinetic_energy_and_motion": "Ca 62%, N 32%"}, {"frequency_cm-1": 197, "symmetry": "Ag", "allowed_in": "Raman", "gruneisen_parameter": 0.95, "slope_cm-1_per_GPa": 1.8, "kinetic_energy_and_motion": "Ca 64%, N 24%"}, {"frequency_cm-1": 199, "symmetry": "Au", "allowed_in": "infrared", "gruneisen_parameter": 1.69, "slope_cm-1_per_GPa": 3.3, "kinetic_energy_and_motion": "Ca 80%, N 16%"}, {"frequency_cm-1": 206, "symmetry": "Ag", "allowed_in": "Raman", "gruneisen_parameter": 1.64, "slope_cm-1_per_GPa": 3.3, "kinetic_energy_and_motion": "Ca 80%, N 15%"}, {"frequency_cm-1": 207, "symmetry": "Au", "allowed_in": "infrared", "gruneisen_parameter": 0.78, "slope_cm-1_per_GPa": 1.6, "kinetic_energy_and_motion": "Ca 55%, Al 23%, N 21%"}, {"frequency_cm-1": 210, "symmetry": "Bu", "allowed_in": "infrared", "gruneisen_parameter": 1.59, "slope_cm-1_per_GPa": 3.3, "kinetic_energy_and_motion": "Ca 49%, N 30%, Al 21%"}, {"frequency_cm-1": 213, "symmetry": "Bg", "allowed_in": "Raman", "gruneisen_parameter": 1.37, "slope_cm-1_per_GPa": 2.9, "kinetic_energy_and_motion": "Ca 76%"}, {"frequency_cm-1": 217, "symmetry": "Bu", "allowed_in": "infrared", "gruneisen_parameter": 1.68, "slope_cm-1_per_GPa": 3.5, "kinetic_energy_and_motion": "Ca 90%"}, {"frequency_cm-1": 220, "symmetry": "Bu", "allowed_in": "infrared", "gruneisen_parameter": 0.95, "slope_cm-1_per_GPa": 2.0, "kinetic_energy_and_motion": "Ca 71%, N 23%"}, {"frequency_cm-1": 224, "symmetry": "Au", "allowed_in": "infrared", "gruneisen_parameter": 1.15, "slope_cm-1_per_GPa": 2.5, "kinetic_energy_and_motion": "Ca 73%, N 21%"}, {"frequency_cm-1": 238, "symmetry": "Bg", "allowed_in": "Raman", "gruneisen_parameter": 1.69, "slope_cm-1_per_GPa": 3.9, "kinetic_energy_and_motion": "Ca 56%, N 40%"}, {"frequency_cm-1": 239, "symmetry": "Bg", "allowed_in": "Raman", "gruneisen_parameter": 1.61, "slope_cm-1_per_GPa": 3.8, "kinetic_energy_and_motion": "Ca 78%, N 20%"}, {"frequency_cm-1": 244, "symmetry": "Au", "allowed_in": "infrared", "gruneisen_parameter": 1.09, "slope_cm-1_per_GPa": 2.6, "kinetic_energy_and_motion": "Ca 55%, N 39%"}, {"frequency_cm-1": 248, "symmetry": "Ag", "allowed_in": "Raman", "gruneisen_parameter": 1.73, "slope_cm-1_per_GPa": 4.2, "kinetic_energy_and_motion": "Ca 82%"}, {"frequency_cm-1": 249, "symmetry": "Bg", "allowed_in": "Raman", "gruneisen_parameter": 1.3, "slope_cm-1_per_GPa": 3.2, "kinetic_energy_and_motion": "Ca 79%, N 17%"}, {"frequency_cm-1": 250, "symmetry": "Bu", "allowed_in": "infrared", "gruneisen_parameter": 1.38, "slope_cm-1_per_GPa": 3.4, "kinetic_energy_and_motion": "Ca 78%, N 19%"}, {"frequency_cm-1": 259, "symmetry": "Ag", "allowed_in": "Raman", "gruneisen_parameter": 1.03, "slope_cm-1_per_GPa": 2.6, "kinetic_energy_and_motion": "Ca 70%, N 21%"}, {"frequency_cm-1": 262, "symmetry": "Bg", "allowed_in": "Raman", "gruneisen_parameter": 0.78, "slope_cm-1_per_GPa": 2.0, "kinetic_energy_and_motion": "Ca 65%, N 23%"}, {"frequency_cm-1": 266, "symmetry": "Ag", "allowed_in": "Raman", "gruneisen_parameter": 1.32, "slope_cm-1_per_GPa": 3.4, "kinetic_energy_and_motion": "Ca 68%, N 23%"}, {"frequency_cm-1": 270, "symmetry": "Ag", "allowed_in": "Raman", "gruneisen_parameter": 1.21, "slope_cm-1_per_GPa": 3.2, "kinetic_energy_and_motion": "Ca 67%, N 32%"}, {"frequency_cm-1": 271, "symmetry": "Au", "allowed_in": "infrared", "gruneisen_parameter": 1.54, "slope_cm-1_per_GPa": 4.1, "kinetic_energy_and_motion": "N 37%, Al 32%, Ca 31%; shifts Al₂N₆ groups"}, {"frequency_cm-1": 272, "symmetry": "Bu", "allowed_in": "infrared", "gruneisen_parameter": 1.17, "slope_cm-1_per_GPa": 3.1, "kinetic_energy_and_motion": "Ca 63%, N 30%"}, {"frequency_cm-1": 284, "symmetry": "Au", "allowed_in": "infrared", "gruneisen_parameter": 1.34, "slope_cm-1_per_GPa": 3.7, "kinetic_energy_and_motion": "Ca 66%, N 28%"}, {"frequency_cm-1": 288, "symmetry": "Bu", "allowed_in": "infrared", "gruneisen_parameter": 1.7, "slope_cm-1_per_GPa": 4.8, "kinetic_energy_and_motion": "Ca 59%, N 35%"}, {"frequency_cm-1": 293, "symmetry": "Bg", "allowed_in": "Raman", "gruneisen_parameter": 1.11, "slope_cm-1_per_GPa": 3.2, "kinetic_energy_and_motion": "N 46%, Al 29%, Ca 25%; turns Al₂N₆ groups"}, {"frequency_cm-1": 296, "symmetry": "Au", "allowed_in": "infrared", "gruneisen_parameter": 1.79, "slope_cm-1_per_GPa": 5.2, "kinetic_energy_and_motion": "N 55%, Ca 41%"}, {"frequency_cm-1": 297, "symmetry": "Ag", "allowed_in": "Raman", "gruneisen_parameter": 1.78, "slope_cm-1_per_GPa": 5.2, "kinetic_energy_and_motion": "N 56%, Ca 39%"}, {"frequency_cm-1": 298, "symmetry": "Bu", "allowed_in": "infrared", "gruneisen_parameter": 2.22, "slope_cm-1_per_GPa": 6.5, "kinetic_energy_and_motion": "N 44%, Ca 39%, Al 17%"}, {"frequency_cm-1": 311, "symmetry": "Bg", "allowed_in": "Raman", "gruneisen_parameter": 1.17, "slope_cm-1_per_GPa": 3.5, "kinetic_energy_and_motion": "Ca 44%, N 42%"}, {"frequency_cm-1": 322, "symmetry": "Ag", "allowed_in": "Raman", "gruneisen_parameter": 1.26, "slope_cm-1_per_GPa": 4.0, "kinetic_energy_and_motion": "Ca 50%, N 45%"}, {"frequency_cm-1": 324, "symmetry": "Bu", "allowed_in": "infrared", "gruneisen_parameter": 1.12, "slope_cm-1_per_GPa": 3.5, "kinetic_energy_and_motion": "Ca 55%, N 39%"}, {"frequency_cm-1": 328, "symmetry": "Au", "allowed_in": "infrared", "gruneisen_parameter": 1.32, "slope_cm-1_per_GPa": 4.2, "kinetic_energy_and_motion": "N 56%, Ca 40%"}, {"frequency_cm-1": 338, "symmetry": "Bg", "allowed_in": "Raman", "gruneisen_parameter": 0.97, "slope_cm-1_per_GPa": 3.2, "kinetic_energy_and_motion": "Ca 62%, N 29%"}, {"frequency_cm-1": 350, "symmetry": "Ag", "allowed_in": "Raman", "gruneisen_parameter": 0.8, "slope_cm-1_per_GPa": 2.7, "kinetic_energy_and_motion": "N 65%, Al 28%; bends Al₂N₆ groups"}, {"frequency_cm-1": 354, "symmetry": "Bg", "allowed_in": "Raman", "gruneisen_parameter": 1.23, "slope_cm-1_per_GPa": 4.2, "kinetic_energy_and_motion": "N 70%, Al 16%; bends Al₂N₆ groups"}, {"frequency_cm-1": 359, "symmetry": "Ag", "allowed_in": "Raman", "gruneisen_parameter": 1.18, "slope_cm-1_per_GPa": 4.1, "kinetic_energy_and_motion": "N 87%; bends Al₂N₆ groups"}, {"frequency_cm-1": 367, "symmetry": "Au", "allowed_in": "infrared", "gruneisen_parameter": 1.34, "slope_cm-1_per_GPa": 4.8, "kinetic_energy_and_motion": "N 62%, Al 22%, Ca 17%; bends Al₂N₆ groups"}, {"frequency_cm-1": 370, "symmetry": "Bu", "allowed_in": "infrared", "gruneisen_parameter": 0.62, "slope_cm-1_per_GPa": 2.2, "kinetic_energy_and_motion": "N 79%, Ca 16%; bends Al₂N₆ groups"}, {"frequency_cm-1": 392, "symmetry": "Bg", "allowed_in": "Raman", "gruneisen_parameter": 1.13, "slope_cm-1_per_GPa": 4.3, "kinetic_energy_and_motion": "N 89%; bends Al₂N₆ groups"}, {"frequency_cm-1": 398, "symmetry": "Bu", "allowed_in": "infrared", "gruneisen_parameter": 1.24, "slope_cm-1_per_GPa": 4.8, "kinetic_energy_and_motion": "N 84%; bends Al₂N₆ groups"}, {"frequency_cm-1": 410, "symmetry": "Au", "allowed_in": "infrared", "gruneisen_parameter": 0.95, "slope_cm-1_per_GPa": 3.8, "kinetic_energy_and_motion": "N 58%, Ca 30%; bends Al₂N₆ groups"}, {"frequency_cm-1": 415, "symmetry": "Ag", "allowed_in": "Raman", "gruneisen_parameter": 0.83, "slope_cm-1_per_GPa": 3.4, "kinetic_energy_and_motion": "Al 45%, N 42%; bends Al₂N₆ groups"}, {"frequency_cm-1": 419, "symmetry": "Bu", "allowed_in": "infrared", "gruneisen_parameter": 0.92, "slope_cm-1_per_GPa": 3.8, "kinetic_energy_and_motion": "N 62%, Al 28%; bends Al₂N₆ groups"}, {"frequency_cm-1": 421, "symmetry": "Bg", "allowed_in": "Raman", "gruneisen_parameter": 0.73, "slope_cm-1_per_GPa": 3.0, "kinetic_energy_and_motion": "Al 43%, N 42%, Ca 16%; bends Al₂N₆ groups"}, {"frequency_cm-1": 438, "symmetry": "Au", "allowed_in": "infrared", "gruneisen_parameter": 1.34, "slope_cm-1_per_GPa": 5.7, "kinetic_energy_and_motion": "N 82%; bends Al₂N₆ groups"}, {"frequency_cm-1": 442, "symmetry": "Ag", "allowed_in": "Raman", "gruneisen_parameter": 1.14, "slope_cm-1_per_GPa": 4.9, "kinetic_energy_and_motion": "Al 48%, N 44%; bends Al₂N₆ groups"}, {"frequency_cm-1": 448, "symmetry": "Bg", "allowed_in": "Raman", "gruneisen_parameter": 1.26, "slope_cm-1_per_GPa": 5.5, "kinetic_energy_and_motion": "N 57%, Al 37%"}, {"frequency_cm-1": 483, "symmetry": "Ag", "allowed_in": "Raman", "gruneisen_parameter": 0.86, "slope_cm-1_per_GPa": 4.1, "kinetic_energy_and_motion": "N 50%, Al 48%; bends Al₂N₆ groups"}, {"frequency_cm-1": 493, "symmetry": "Au", "allowed_in": "infrared", "gruneisen_parameter": 0.65, "slope_cm-1_per_GPa": 3.1, "kinetic_energy_and_motion": "N 62%, Al 32%; bends Al₂N₆ groups"}, {"frequency_cm-1": 500, "symmetry": "Bu", "allowed_in": "infrared", "gruneisen_parameter": 0.73, "slope_cm-1_per_GPa": 3.6, "kinetic_energy_and_motion": "N 63%, Al 30%; bends Al₂N₆ groups"}, {"frequency_cm-1": 514, "symmetry": "Bg", "allowed_in": "Raman", "gruneisen_parameter": 0.81, "slope_cm-1_per_GPa": 4.0, "kinetic_energy_and_motion": "Al 52%, N 37%; bends Al₂N₆ groups"}, {"frequency_cm-1": 546, "symmetry": "Ag", "allowed_in": "Raman", "gruneisen_parameter": 1.22, "slope_cm-1_per_GPa": 6.5, "kinetic_energy_and_motion": "N 91%; stretches Al–N antisymmetrically"}, {"frequency_cm-1": 549, "symmetry": "Bg", "allowed_in": "Raman", "gruneisen_parameter": 1.21, "slope_cm-1_per_GPa": 6.5, "kinetic_energy_and_motion": "N 95%; stretches Al–N antisymmetrically"}, {"frequency_cm-1": 560, "symmetry": "Au", "allowed_in": "infrared", "gruneisen_parameter": 1.4, "slope_cm-1_per_GPa": 7.6, "kinetic_energy_and_motion": "N 61%, Al 37%; stretches Al–N"}, {"frequency_cm-1": 572, "symmetry": "Bu", "allowed_in": "infrared", "gruneisen_parameter": 1.31, "slope_cm-1_per_GPa": 7.3, "kinetic_energy_and_motion": "N 64%, Al 35%; stretches Al–N"}, {"frequency_cm-1": 603, "symmetry": "Bu", "allowed_in": "infrared", "gruneisen_parameter": 1.16, "slope_cm-1_per_GPa": 6.8, "kinetic_energy_and_motion": "N 63%, Al 36%; stretches Al–N"}, {"frequency_cm-1": 614, "symmetry": "Au", "allowed_in": "infrared", "gruneisen_parameter": 1.23, "slope_cm-1_per_GPa": 7.4, "kinetic_energy_and_motion": "N 74%, Al 26%; stretches Al–N"}, {"frequency_cm-1": 628, "symmetry": "Ag", "allowed_in": "Raman", "gruneisen_parameter": 1.26, "slope_cm-1_per_GPa": 7.8, "kinetic_energy_and_motion": "N 68%, Al 32%; stretches Al–N"}, {"frequency_cm-1": 631, "symmetry": "Bu", "allowed_in": "infrared", "gruneisen_parameter": 1.1, "slope_cm-1_per_GPa": 6.8, "kinetic_energy_and_motion": "N 70%, Al 30%; stretches Al–N"}, {"frequency_cm-1": 646, "symmetry": "Bg", "allowed_in": "Raman", "gruneisen_parameter": 1.14, "slope_cm-1_per_GPa": 7.2, "kinetic_energy_and_motion": "N 66%, Al 33%; stretches Al–N"}, {"frequency_cm-1": 656, "symmetry": "Ag", "allowed_in": "Raman", "gruneisen_parameter": 1.11, "slope_cm-1_per_GPa": 7.1, "kinetic_energy_and_motion": "N 85%; stretches Al–N symmetrically"}, {"frequency_cm-1": 658, "symmetry": "Au", "allowed_in": "infrared", "gruneisen_parameter": 0.95, "slope_cm-1_per_GPa": 6.1, "kinetic_energy_and_motion": "N 92%; stretches Al–N"}, {"frequency_cm-1": 662, "symmetry": "Bg", "allowed_in": "Raman", "gruneisen_parameter": 1.17, "slope_cm-1_per_GPa": 7.5, "kinetic_energy_and_motion": "N 78%, Al 21%; stretches Al–N"}, {"frequency_cm-1": 677, "symmetry": "Bu", "allowed_in": "infrared", "gruneisen_parameter": 1.12, "slope_cm-1_per_GPa": 7.4, "kinetic_energy_and_motion": "N 89%; stretches Al–N"}, {"frequency_cm-1": 690, "symmetry": "Au", "allowed_in": "infrared", "gruneisen_parameter": 1.02, "slope_cm-1_per_GPa": 6.9, "kinetic_energy_and_motion": "N 64%, Al 34%; stretches Al–N"}, {"frequency_cm-1": 694, "symmetry": "Ag", "allowed_in": "Raman", "gruneisen_parameter": 1.01, "slope_cm-1_per_GPa": 6.8, "kinetic_energy_and_motion": "N 84%, Al 15%; stretches Al–N symmetrically"}, {"frequency_cm-1": 705, "symmetry": "Bg", "allowed_in": "Raman", "gruneisen_parameter": 1.0, "slope_cm-1_per_GPa": 6.9, "kinetic_energy_and_motion": "N 92%; stretches Al–N"}], "bulk_modulus_GPa": 102, "percent_change_of_axes_for_1_percent_of_volume": {"a": 0.29, "b": 0.37, "c": 0.34}}, "structure": {"cell": {"a": 6.854, "b": 6.099, "c": 9.761, "beta": 93.83}, "sites": [["Ca", "4e", 0.076, 0.1419, 0.1495], ["Ca", "4e", 0.3529, 0.7175, 0.8047], ["Ca", "4e", 0.3729, 0.2069, 0.9238], ["Al", "4e", 0.1601, 0.5904, 0.0601], ["N", "4e", 0.1033, 0.0389, 0.3823], ["N", "4e", 0.2585, 0.6242, 0.5288], ["N", "4e", 0.3397, 0.0685, 0.6762]], "relaxed_in": "r²SCAN", "starting_structure": "a calculated one from the Materials Project"}, "ground_state": {"method": "r²SCAN", "program": "dft", "energy_above_hull_meV_per_atom": 0, "magnetic_order": "none"}, "notes_on_the_results": {"notes": ["A separate calculation of its harmonic spectrum, by frozen waves, found no imaginary mode at its own wavevectors."]}, "run_times": {"this_property": ["r²SCAN relaxation in a fixed cell, 7 runs (28 atoms, 90 k-points): from 9 s (1 step) to 28 s (4 steps) on 16 vCPUs (AMD EPYC), summing to 2.5 min.", "r²SCAN DFPT Γ-point phonons with their ground state, 3 runs (28 atoms, 24 k-points): 55 to 59 s each on 16 vCPUs (Intel Xeon), summing to 2.8 min.", "Together these used 85 vCPU-minutes."]}}